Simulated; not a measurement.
{"formula": "Pd3Cd2In2", "space_group": "R-3m", "property": "Bader charges", "method": {"name": "r²SCAN, with Bader's analysis of the density", "program": "our DFT code", "known_error": "In our tests on over 100 crystals, our DFT code's and VASP's mean charges of an element differed by 0.01 e in the median, and by about 0.3 e at most, in perchlorates, where our DFT code's match a calculation with all the electrons."}, "notes": ["Sites are numbered by element in the order of the structure's list, and are given only where an element's atoms differ by 0.05 e or more.", "A Bader charge is not an oxidation state: in a salt it's usually smaller, and in an alloy it also counts how the atoms share the space.", "Our own script averages the atoms' charges, and gives any maximum of the density on a bond between two like atoms of a non-metal or metalloid to those atoms.", "Electrons between the atoms, as in an electride, count as an atom's unless the density has a maximum there."], "values": {"mean_charges_e": {"Pd": -0.61, "Cd": 0.31, "In": 0.61}, "charges_of_unlike_sites_e": {"Pd1": -0.48, "Pd2": -0.68}, "mean_basin_volumes_Å3": {"Pd": 19.0, "Cd": 20.0, "In": 17.5}}, "structure": {"cell": {"a": 4.548, "c": 22.108}, "sites": [["Pd", "3a", 0, 0, 0], ["Pd", "6c", 0, 0, 0.257], ["Cd", "6c", 0, 0, 0.1313], ["In", "6c", 0, 0, 0.3832]], "relaxed_in": "r²SCAN", "starting_structure": "a calculated one from the Alexandria database"}, "ground_state": {"method": "r²SCAN", "program": "our DFT code", "energy_above_hull_meV_per_atom": 6, "magnetic_order": "none"}, "run_times": {"this_property": ["Our DFT code, r²SCAN single point with Bader charges (7 atoms, 864 k-points): 11 s on 4 vCPUs (AMD EPYC)."]}}